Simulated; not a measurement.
{"material": "amorphous La₄₀Sr₃₆Zr₂₄ oxide", "nominal_atomic_percent": {"La": 16.39, "O": 59.02, "Sr": 14.75, "Zr": 9.84}, "how_its_cells_were_made": "The learned potential PET-MAD-S 1.6 cooled 6 melts of about 100 atoms (starting temperature 3900 to 4500 K) at 85 to 280 K/ps, with its pressure corrected to DFT's, to 45% of their starting temperature, and then to 300 K in a few ps. VASP, in r²SCAN+rVV10 without spin, then relaxed each glass's atoms and volume at 0 K. Springs kept the hot anions from pairing. So fast a quench leaves more disorder than a real glass has, and the composition may really crystallise or unmix.", "cell": "Number 6 of 6. One cell's values scatter about the glass's.", "atoms_in_the_cell": {"La": 18, "O": 62, "Sr": 15, "Zr": 10}, "structure": {"method": "A learned potential's quench, last relaxed in r²SCAN+rVV10 by our DFT code.", "cubic_cell_side_angstrom": 12.03, "positions_angstrom": {"La": [[8.15, 10.09, 5.26], [3.45, 4.85, 2.47], [7.93, 6.18, 10.59], [11.92, 8.8, 6.17], [5.09, 9.85, 9.12], [10.88, 11.91, 8.16], [11.59, 11.58, 4.28], [5.38, 1.66, 3.64], [11.55, 5.17, 0.52], [2.88, 5.98, 10.84], [5.93, 0.39, 6.61], [2.12, 2.52, 0.5], [8.06, 0.43, 1.79], [11.36, 5.71, 4.1], [1.56, 3.07, 8.91], [5.71, 6.77, 4.71], [9.46, 8.45, 2.41], [8.11, 3.1, 7.95]], "O": [[7.43, 0.15, 4.67], [6.8, 2.52, 6.08], [4.42, 10.59, 6.96], [0.61, 10.27, 7.98], [3.66, 9.31, 3.18], [11.33, 7.04, 1.88], [6.44, 1.48, 8.84], [0.91, 1.27, 3.41], [1.04, 4.22, 2.23], [1.89, 10.34, 5.29], [2.92, 10.68, 9.37], [9.91, 9.98, 7.07], [10.62, 6.76, 6.24], [0.72, 1.59, 7.1], [1.98, 0.16, 0.46], [6.01, 9.13, 4.54], [0.79, 7.33, 10.48], [7.29, 2.53, 2.6], [7.62, 7.18, 0.71], [1.03, 7.15, 4.51], [1.04, 7.63, 7.77], [2.93, 1.66, 10.22], [11.7, 2.29, 0.7], [10.23, 9.58, 4.29], [3.91, 1.7, 6.18], [6.7, 5.57, 6.43], [9.48, 4.77, 11.62], [11.67, 3.4, 4.64], [0.92, 4.34, 6.91], [3.47, 7.96, 9.41], [10.21, 0.97, 2.89], [7.66, 10.11, 2.56], [7.92, 8.03, 6.67], [6.18, 11.11, 10.63], [10.24, 4.2, 2.48], [9.43, 4.24, 6.2], [8.46, 0.75, 11.59], [3.75, 4.09, 0.16], [6.91, 4.55, 9.26], [6.94, 8.28, 9.51], [7.24, 10.77, 7.94], [9.6, 7.46, 9.31], [5.66, 5.89, 2.46], [5.43, 6.32, 11.08], [0.21, 0.9, 10.01], [8.54, 6.42, 4.07], [5.72, 0.04, 1.96], [9.17, 10.43, 9.84], [3.62, 4.61, 8.82], [0.71, 10.15, 10.83], [10.85, 3.55, 8.57], [9.18, 1.26, 8.95], [3.46, 2.45, 2.69], [3.89, 4.89, 4.83], [0.46, 10.52, 2.56], [5.46, 9.1, 1.04], [4.61, 11.46, 4.33], [9.83, 9.88, 0.76], [3.32, 6.83, 1.06], [10.25, 1.27, 6.22], [4.16, 7.78, 6.1], [1.05, 4.29, 10.87]], "Sr": [[11.5, 11.66, 0.69], [2.39, 11.87, 7.16], [10.87, 8.75, 11.01], [4.92, 3.78, 6.75], [7.99, 4.84, 1.97], [2.36, 6.21, 6.34], [5.41, 6.53, 8.47], [1.55, 8.31, 2.4], [10.27, 2.46, 10.76], [8.71, 2.3, 4.63], [5.09, 3.08, 10.33], [7.53, 9.62, 11.89], [2.09, 2.78, 4.95], [2.62, 11.69, 2.73], [11.49, 5.99, 8.58]], "Zr": [[5.4, 7.13, 0.86], [3.84, 9.64, 5.24], [1.85, 11.9, 10.56], [7.7, 0.08, 9.77], [11.51, 2.59, 2.68], [5.61, 10.21, 2.78], [11.28, 3.02, 6.64], [8.67, 6.21, 6.03], [8.55, 9.05, 8.41], [1.63, 8.88, 9.29]]}}, "density": {"method": "The volume that VASP's r²SCAN+rVV10 gave after the learned potential's quench.", "known_error": "It was 4% from the measured density (root mean square) in 45 oxide glasses and dense films.", "g_per_cm3": 5.45}, "thermal_conductivity": {"method": "Calculated by the harmonic theory of Allen and Feldman, in r²SCAN+rVV10 without spin, by our plane-wave PAW DFT code. That relaxed the cell's atoms again at its volume, to 0.003 eV/Å, and found its force constants by perturbation theory, at 500 eV and Γ. They were interpolated to 4×4×4 wavevectors, with the long-ranged forces of the Born charges. A mode's diffusivity sums its couplings to the others by the heat flux, and we gave that sum's delta function a Gaussian's standard deviation of 0.8 meV, which is four spacings of the lower half of the modes. The modes have Bose–Einstein statistics, and the structure is frozen at every temperature. Anharmonicity, the long free paths of sound waves, any electrons' heat and a film's interfaces are left out.", "known_error": "It usually reads low, and it failed its check on films. For about 55 bulk oxide glasses at room temperature, it gave a median 0.8 of the measured value, and 0.65 to 1.1 for eight in ten. About a quarter of those were measured as diffusivities, which we multiplied by our own heat capacities. For 19 oxide and nitride films the median was 0.8 too, but that range was 0.5 to 1.6, and it predicted the changes between one laboratory's films no better than assuming none. In–Zn and In–Ga–Zn oxides read 0.45 to 0.75, and no oxide of Hf or Zr could be checked. Other temperatures are nearly unchecked, and the cold values can be much lower still, as Si₃N₄'s was at 100 K.", "at_300_k_w_per_m_k": 0.708, "along_x_y_and_z_at_300_k_w_per_m_k": [0.683, 0.739, 0.701], "by_temperature_w_per_m_k": {"100 K": 0.412, "150 K": 0.538, "200 K": 0.62, "250 K": 0.673, "300 K": 0.708, "400 K": 0.748, "500 K": 0.769, "600 K": 0.781}}, "dielectric_response": {"method": "Perturbation theory in r²SCAN+rVV10 by our DFT code, on a shifted 2×2×2 mesh, with the ions' part from the harmonic modes at Γ. One soft mode can dominate that part in a cell.", "known_error": "These weren't themselves checked against measurements. In 356 oxide cells both constants were a median 2% above those of a method in VASP, whose static constant erred by about 25% against measured oxides. That one was 1.6 to 1.8 times too high for five of nine films with much La or Zr, and only 0.4 to 0.6 of the four highest measured constants, those of Nb₂O₅, SrTa₂O₆, LaLuO₃ and a bismuth borate.", "electronic_dielectric_constant": 3.95, "static_dielectric_constant": 20.2, "mean_born_charges_e": {"La": 3.97, "O": -2.51, "Sr": 2.51, "Zr": 4.63}}, "notes_on_the_results": {"remarks": ["1 of the 6 melts showed Bragg peaks at first, and ended amorphous only when cooled again, faster."]}, "run_times": ["r²SCAN+rVV10 relaxation, perturbation theory with a field and Allen–Feldman sums in our DFT code (105 atoms): 899 s on 16 vCPUs (AMD EPYC)."]}